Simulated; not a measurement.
{"material": "amorphous Al₉₃Hf₇ oxide", "nominal_atomic_percent": {"Al": 36.69, "Hf": 2.76, "O": 60.55}, "how_its_cells_were_made": "The learned potential PET-MAD-S 1.6 cooled 6 melts of about 99 atoms (starting temperature 3100 to 3500 K) at 68 to 76 K/ps, with its pressure corrected to DFT's, to 45% of their starting temperature, and then to 300 K in a few ps. VASP, in r²SCAN+rVV10 without spin, then relaxed each glass's atoms and volume at 0 K. Springs kept the hot anions from pairing. So fast a quench leaves more disorder than a real glass has, and the composition may really crystallise or unmix.", "cell": "Number 5 of 6. One cell's values scatter about the glass's.", "atoms_in_the_cell": {"Al": 36, "Hf": 3, "O": 60}, "structure": {"method": "A learned potential's quench, last relaxed in r²SCAN+rVV10 by our DFT code.", "cubic_cell_side_angstrom": 10.251, "positions_angstrom": {"Al": [[9.52, 2.43, 2.13], [1.35, 2.92, 4.82], [0.95, 6.82, 9.07], [8.67, 7.54, 0.81], [3.17, 8.1, 10.24], [5.23, 5.63, 0.65], [0.59, 4.25, 7.58], [7.68, 9.58, 8.64], [9.05, 4.67, 9.94], [4.51, 3.73, 5.55], [3.47, 8.21, 5.92], [4.27, 3.03, 8.81], [7.53, 3.08, 4.81], [5.72, 0.9, 8.82], [3.06, 0.13, 8.27], [2.43, 5.68, 1.93], [9.55, 1.12, 6.62], [0.43, 0.06, 4.28], [2.48, 4.68, 9.71], [8.67, 5.45, 5.88], [0.01, 6.98, 3.47], [8.42, 6.61, 8.25], [0.87, 2.23, 9.24], [9.23, 10.17, 1.41], [1.92, 2.57, 1.82], [3.44, 0.82, 5.3], [6.53, 7.54, 5.45], [6.61, 0.29, 5.73], [6.14, 8.2, 0.35], [2.01, 5.77, 5.17], [2.41, 8.87, 3.17], [4.57, 6.42, 3.82], [6.8, 3.83, 7.86], [6.66, 9.5, 2.89], [0.34, 9.42, 8.92], [0.22, 7.96, 6.23]], "Hf": [[4.33, 0.31, 1.29], [7.57, 5.14, 2.63], [6.77, 2.36, 1.13]], "O": [[1.53, 6.02, 3.41], [2.49, 3.04, 8.94], [0.04, 2.48, 7.59], [9.82, 0.68, 2.87], [5.87, 3.57, 4.52], [7.64, 7.92, 9.29], [3.07, 9.79, 6.59], [4.15, 5.96, 2.17], [7.95, 1.44, 5.67], [5.06, 3.8, 7.29], [3.7, 5.28, 4.94], [4.74, 7.24, 10.08], [9.58, 6.39, 9.9], [10.03, 7.87, 7.95], [6.52, 9.97, 9.96], [0.67, 8.59, 3.39], [1.43, 0.57, 8.77], [0.27, 3.98, 9.43], [7.58, 5.05, 8.94], [9.6, 5.47, 7.39], [7.65, 6.83, 6.59], [2.3, 4.14, 1.19], [10.04, 9.59, 5.81], [5.4, 8.78, 1.91], [4.26, 1.41, 7.95], [4.92, 1.87, 0.09], [6.52, 10.13, 7.45], [1.91, 7.32, 6.05], [0.67, 1.94, 0.77], [6.91, 6.62, 1.05], [6.1, 4.25, 1.49], [2.27, 0.05, 4.18], [1.89, 8.35, 9.0], [3.07, 2.57, 5.29], [7.75, 3.95, 6.42], [1.81, 5.51, 8.25], [8.56, 4.69, 4.3], [9.17, 0.1, 8.19], [8.75, 4.01, 1.24], [5.1, 0.67, 5.03], [6.98, 9.11, 4.64], [6.76, 2.42, 8.92], [8.49, 1.4, 0.83], [8.01, 8.96, 1.86], [5.02, 7.62, 6.24], [0.39, 1.58, 5.26], [9.13, 6.56, 2.27], [6.09, 0.87, 2.32], [4.31, 4.62, 9.73], [9.78, 6.78, 5.12], [3.57, 7.91, 4.1], [7.89, 2.73, 3.02], [3.2, 1.53, 2.22], [2.11, 6.49, 0.36], [3.95, 9.71, 9.64], [6.32, 6.49, 3.98], [0.82, 3.06, 3.13], [2.82, 8.98, 1.52], [9.88, 9.0, 0.27], [1.14, 4.38, 5.8]]}}, "density": {"method": "The volume that VASP's r²SCAN+rVV10 gave after the learned potential's quench.", "known_error": "It was 4% from the measured density (root mean square) in 45 oxide glasses and dense films.", "g_per_cm3": 3.8}, "thermal_conductivity": {"method": "Calculated by the harmonic theory of Allen and Feldman, in r²SCAN+rVV10 without spin, by our plane-wave PAW DFT code. That relaxed the cell's atoms again at its volume, to 0.003 eV/Å, and found its force constants by perturbation theory, at 500 eV and Γ. They were interpolated to 4×4×4 wavevectors, with the long-ranged forces of the Born charges. A mode's diffusivity sums its couplings to the others by the heat flux, and we gave that sum's delta function a Gaussian's standard deviation of 1.5 meV, which is four spacings of the lower half of the modes. The modes have Bose–Einstein statistics, and the structure is frozen at every temperature. Anharmonicity, the long free paths of sound waves, any electrons' heat and a film's interfaces are left out.", "known_error": "It usually reads low, and it failed its check on films. For about 55 bulk oxide glasses at room temperature, it gave a median 0.8 of the measured value, and 0.65 to 1.1 for eight in ten. About a quarter of those were measured as diffusivities, which we multiplied by our own heat capacities. For 19 oxide and nitride films the median was 0.8 too, but that range was 0.5 to 1.6, and it predicted the changes between one laboratory's films no better than assuming none. In–Zn and In–Ga–Zn oxides read 0.45 to 0.75, and no oxide of Hf or Zr could be checked. Other temperatures are nearly unchecked, and the cold values can be much lower still, as Si₃N₄'s was at 100 K.", "at_300_k_w_per_m_k": 1.36, "along_x_y_and_z_at_300_k_w_per_m_k": [1.29, 1.5, 1.3], "by_temperature_w_per_m_k": {"100 K": 0.49, "150 K": 0.799, "200 K": 1.04, "250 K": 1.23, "300 K": 1.36, "400 K": 1.54, "500 K": 1.64, "600 K": 1.7}}, "dielectric_response": {"method": "Perturbation theory in r²SCAN+rVV10 by our DFT code, on a shifted 2×2×2 mesh, with the ions' part from the harmonic modes at Γ. One soft mode can dominate that part in a cell.", "known_error": "These weren't themselves checked against measurements. In 356 oxide cells both constants were a median 2% above those of a method in VASP, whose static constant erred by about 25% against measured oxides. That one was 1.6 to 1.8 times too high for five of nine films with much La or Zr, and only 0.4 to 0.6 of the four highest measured constants, those of Nb₂O₅, SrTa₂O₆, LaLuO₃ and a bismuth borate.", "electronic_dielectric_constant": 2.94, "static_dielectric_constant": 8.82, "mean_born_charges_e": {"Al": 2.79, "Hf": 4.34, "O": -1.89}}, "run_times": ["r²SCAN+rVV10 relaxation, perturbation theory with a field and Allen–Feldman sums in our DFT code (99 atoms): 382 s on 16 vCPUs (AMD EPYC)."]}